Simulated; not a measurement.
{"series": "Loss of an alkene from X in GeMe3X, in the gas", "what_changes": "the ligand X", "about": "These values are gathered from the members' own records, and the series may have further members that aren't given here. A pair of members is compared in the methods that have both. The methods disagree on it if two put it in opposite orders, each by more than any stated margin, and it's otherwise too close to tell if one is within that margin. Signs are counted likewise. A percentage is null where the mean size is within the margin. Agreement between methods doesn't show that they're right.", "quantities": [{"quantity": "the reaction's enthalpy at 298 K, in kJ/mol", "methods_and_checks": ["Single points, in Gaussian bases, on PBE0-D3(BJ) structures, with shared vibrational and spin–orbit terms. CCSD(T) is in a triple-zeta basis, with MP2's correction to quadruple zeta. A member may never have been made. The check that follows covers only the members that are marked as within it. On 16 measured enthalpies of reductive elimination (of H2, CH4, SiH4 or a halogen, mostly from groups 13 and 14), ωB97M-V is off by a mean of 11 kJ/mol (3.7%), and passes the marks that were set beforehand."], "members": [{"member": "GeMe3(NHEt) (X = NHEt, ethylamido)", "ωB97M-V": 65.3, "PBE0-D3(BJ)": 79.1, "r²SCAN-D4": 69.7, "ωB97M(2)": 67.3, "CCSD(T)": 62.3}, {"member": "GeMe3(NHiPr) (X = NHiPr, isopropylamido)", "ωB97M-V": 65.0, "PBE0-D3(BJ)": 74.4, "r²SCAN-D4": 65.8, "ωB97M(2)": 67.3, "CCSD(T)": 63.7}, {"member": "GeMe3(NHtBu) (X = NHtBu, tert-butylamido)", "ωB97M-V": 61.7, "PBE0-D3(BJ)": 65.9, "r²SCAN-D4": 58.9, "ωB97M(2)": 63.9, "CCSD(T)": 61.7}, {"member": "GeMe3(NEtMe) (X = NEtMe, ethylmethylamido)", "ωB97M-V": 77.6, "PBE0-D3(BJ)": 90.3, "r²SCAN-D4": 81.2, "ωB97M(2)": 79.3, "CCSD(T)": 74.5}, {"member": "GeMe3(NEt2) (X = NEt2, diethylamido)", "ωB97M-V": 73.3, "PBE0-D3(BJ)": 85.5, "r²SCAN-D4": 75.7, "ωB97M(2)": 74.5, "CCSD(T)": 69.8}, {"member": "GeMe3(NiPr2) (X = NiPr2, diisopropylamido)", "ωB97M-V": 59.2, "PBE0-D3(BJ)": 66.0, "r²SCAN-D4": 56.5, "ωB97M(2)": 60.2, "CCSD(T)": 57.5}, {"member": "GeMe3(OEt) (X = OEt, ethoxo)", "ωB97M-V": 57.5, "PBE0-D3(BJ)": 69.5, "r²SCAN-D4": 63.5, "ωB97M(2)": 59.0, "CCSD(T)": 53.4}, {"member": "GeMe3(OiPr) (X = OiPr, isopropoxo)", "ωB97M-V": 61.8, "PBE0-D3(BJ)": 69.1, "r²SCAN-D4": 64.7, "ωB97M(2)": 63.6, "CCSD(T)": 59.5}, {"member": "GeMe3(OtBu) (X = OtBu, tert-butoxo)", "ωB97M-V": 58.0, "PBE0-D3(BJ)": 60.2, "r²SCAN-D4": 57.5, "ωB97M(2)": 59.2, "CCSD(T)": 56.4}, {"member": "GeMe3(StBu) (X = StBu, tert-butanethiolato)", "ωB97M-V": 67.0, "PBE0-D3(BJ)": 74.0, "r²SCAN-D4": 66.2, "ωB97M(2)": 70.6, "CCSD(T)": 68.9}], "agreement": {"margin": 4.0, "all methods": {"on_each_member's_sign": {"agree": 10, "disagree": 0}, "on_each_pair's_order": {"agree": 24, "disagree": 3, "too_close_to_tell": 18}}, "PBE0-D3(BJ) against ωB97M-V": {"on_each_member's_sign": {"agree": 10, "disagree": 0}, "on_each_pair's_order": {"agree": 28, "disagree": 0, "too_close_to_tell": 17}, "mean_difference": 8.76, "mean_absolute_difference_as_percent_of_the_mean_size": 13.6, "mean_absolute_difference_in_changes_between_members_as_percent_of_their_mean_size": 61.0}, "r²SCAN-D4 against ωB97M-V": {"on_each_member's_sign": {"agree": 10, "disagree": 0}, "on_each_pair's_order": {"agree": 25, "disagree": 1, "too_close_to_tell": 19}, "mean_difference": 1.33, "mean_absolute_difference_as_percent_of_the_mean_size": 4.2, "mean_absolute_difference_in_changes_between_members_as_percent_of_their_mean_size": 47.7}, "ωB97M(2) against ωB97M-V": {"on_each_member's_sign": {"agree": 10, "disagree": 0}, "on_each_pair's_order": {"agree": 29, "disagree": 0, "too_close_to_tell": 16}, "mean_difference": 1.85, "mean_absolute_difference_as_percent_of_the_mean_size": 2.9, "mean_absolute_difference_in_changes_between_members_as_percent_of_their_mean_size": 11.1}, "CCSD(T) against ωB97M-V": {"on_each_member's_sign": {"agree": 10, "disagree": 0}, "on_each_pair's_order": {"agree": 29, "disagree": 0, "too_close_to_tell": 16}, "mean_difference": -1.87, "mean_absolute_difference_as_percent_of_the_mean_size": 3.5, "mean_absolute_difference_in_changes_between_members_as_percent_of_their_mean_size": 27.1}}}, {"quantity": "the saddle point's enthalpy over the separate reactants at 298 K, in kJ/mol", "methods_and_checks": ["Single points, in Gaussian bases, on PBE0-D3(BJ) structures, with shared vibrational and spin–orbit terms. CCSD(T) is in a triple-zeta basis, with MP2's correction to quadruple zeta. A member may never have been made. The check that follows covers only the members that are marked as within it. A check on 9 measured activation energies (of β-hydride elimination from alkyls of B, Al and Ga, and of the decay of SiH4, Si2H6 and GeH4) missed its marks, as only 5 gave a saddle in PBE0. With ωB97M-V added for such saddles, 9 of the same cases give one, and ωB97M-V is off by a mean of 10 kJ/mol (6.3%), and most on Si2H6, whose saddle lies under its products. Its changes between like molecules are 83% off, and too few are clear for a verdict."], "members": [{"member": "GeMe3(NHEt) (X = NHEt, ethylamido)", "ωB97M-V": 266.3, "PBE0-D3(BJ)": 259.0, "r²SCAN-D4": 255.9, "ωB97M(2)": 269.9, "CCSD(T)": 268.8}, {"member": "GeMe3(NHiPr) (X = NHiPr, isopropylamido)", "ωB97M-V": 267.0, "PBE0-D3(BJ)": 260.1, "r²SCAN-D4": 256.3, "ωB97M(2)": 270.1, "CCSD(T)": 269.2}, {"member": "GeMe3(NHtBu) (X = NHtBu, tert-butylamido)", "ωB97M-V": 275.2, "PBE0-D3(BJ)": 265.7, "r²SCAN-D4": 261.9, "ωB97M(2)": 278.2, "CCSD(T)": 277.4}, {"member": "GeMe3(NEtMe) (X = NEtMe, ethylmethylamido)", "ωB97M-V": 257.0, "PBE0-D3(BJ)": 251.4, "r²SCAN-D4": 246.7, "ωB97M(2)": 258.6, "CCSD(T)": 257.5}, {"member": "GeMe3(NEt2) (X = NEt2, diethylamido)", "ωB97M-V": 257.4, "PBE0-D3(BJ)": 252.1, "r²SCAN-D4": 247.5, "ωB97M(2)": 259.5, "CCSD(T)": 258.2}, {"member": "GeMe3(NiPr2) (X = NiPr2, diisopropylamido)", "ωB97M-V": 261.8, "PBE0-D3(BJ)": 256.3, "r²SCAN-D4": 252.4, "ωB97M(2)": 264.1, "CCSD(T)": 262.9}, {"member": "GeMe3(OEt) (X = OEt, ethoxo)", "ωB97M-V": 262.9, "PBE0-D3(BJ)": 258.5, "r²SCAN-D4": 247.9, "ωB97M(2)": 264.7, "CCSD(T)": 266.1}, {"member": "GeMe3(OiPr) (X = OiPr, isopropoxo)", "ωB97M-V": 259.3, "PBE0-D3(BJ)": 252.7, "r²SCAN-D4": 238.9, "ωB97M(2)": 259.9, "CCSD(T)": 262.3}, {"member": "GeMe3(OtBu) (X = OtBu, tert-butoxo)", "ωB97M-V": 247.0, "PBE0-D3(BJ)": 237.2, "r²SCAN-D4": 221.7, "ωB97M(2)": 246.4, "CCSD(T)": 250.6}, {"member": "GeMe3(StBu) (X = StBu, tert-butanethiolato)", "ωB97M-V": 241.7, "PBE0-D3(BJ)": 223.4, "r²SCAN-D4": 204.1, "ωB97M(2)": 246.8, "CCSD(T)": 245.8}], "agreement": {"margin": 4.0, "all methods": {"on_each_member's_sign": {"agree": 10, "disagree": 0}, "on_each_pair's_order": {"agree": 31, "disagree": 2, "too_close_to_tell": 12}}, "PBE0-D3(BJ) against ωB97M-V": {"on_each_member's_sign": {"agree": 10, "disagree": 0}, "on_each_pair's_order": {"agree": 34, "disagree": 0, "too_close_to_tell": 11}, "mean_difference": -7.92, "mean_absolute_difference_as_percent_of_the_mean_size": 3.1, "mean_absolute_difference_in_changes_between_members_as_percent_of_their_mean_size": 35.9}, "r²SCAN-D4 against ωB97M-V": {"on_each_member's_sign": {"agree": 10, "disagree": 0}, "on_each_pair's_order": {"agree": 33, "disagree": 0, "too_close_to_tell": 12}, "mean_difference": -16.2, "mean_absolute_difference_as_percent_of_the_mean_size": 6.3, "mean_absolute_difference_in_changes_between_members_as_percent_of_their_mean_size": 84.5}, "ωB97M(2) against ωB97M-V": {"on_each_member's_sign": {"agree": 10, "disagree": 0}, "on_each_pair's_order": {"agree": 36, "disagree": 0, "too_close_to_tell": 9}, "mean_difference": 2.26, "mean_absolute_difference_as_percent_of_the_mean_size": 0.9, "mean_absolute_difference_in_changes_between_members_as_percent_of_their_mean_size": 16.5}, "CCSD(T) against ωB97M-V": {"on_each_member's_sign": {"agree": 10, "disagree": 0}, "on_each_pair's_order": {"agree": 36, "disagree": 0, "too_close_to_tell": 9}, "mean_difference": 2.32, "mean_absolute_difference_as_percent_of_the_mean_size": 0.9, "mean_absolute_difference_in_changes_between_members_as_percent_of_their_mean_size": 12.9}}}]}